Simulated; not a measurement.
{"material": "A free film of brookite (Pbca) TiO2 with (001) faces, 6 layers of cations thick, with its lattice free, bare", "series": ["A free film of brookite (Pbca) TiO2 with (001) faces, 6 layers of cations thick, bare. What changes is the strain."], "method": "Plane-wave PAW DFT in VASP 6.6.1, with static nuclei and a 600 eV cutoff, on a neutral periodic film of Ti24O48 with 14 Å of vacuum and a dipole correction. It was cut from the crystal's r²SCAN+rVV10 structure (indexed on a cell of 9.167, 5.441 and 5.123 Å at 90.0°, 90.0° and 90.0°), with a face of 5.441 × 9.167 Å at 90.0°. Energies are on a 2×1 k-mesh that is shifted off Γ. Levels are on a 2×2 one with Γ, which can miss a band's edge, and so are HSE06's energies, as differences from r²SCAN+rVV10's. One-shot HSE06 is HSE06's energy and levels on r²SCAN+rVV10's orbitals, without self-consistency. There is no vibrational energy, substrate or electrode. It began as the film that was found at that lattice with the help of the learned potential PET-MAD, whose search is in its own record, and r²SCAN+rVV10 then relaxed its atoms and its face's cell, with steps from PET-MAD. Areas are those before that, and its bonds are compared with the crystal's with that strain undone. Every atom was free, with no symmetry. The other functionals' values are single points on that structure and on its crystal's. By our own marks, a film keeps its phase if at most a twentieth of its middle layers' bonds break, as few are new, and as vectors they lie within 0.35 Å of the crystal's on average. A bond that moves by over 1.2 Å counts as broken.", "known_errors": ["r²SCAN+rVV10's bare surface energies, as means over Wulff shapes, against 17 measured on oxides, nearly all by calorimetry on powders: 28% off on average (our mark is 25%), and 7 are too large in size; the changes between them are 79% off (mark 50%), and 37 of 49 go the right way. This missed our marks. The measurements disagree too: monoclinic ZrO2 has 3.45 J/m² by its heat of solution (Radha et al., 2009), and 1.93 by that of adsorbing water (Drazin and Castro, 2015).", "r²SCAN+rVV10's shifts of the outer atoms, against 18 from diffraction on TiO2, Al2O3, MgO and ZnO: 64% off on average (our mark is 40%), and 12 are too large in size; 16 of 18 have the right sign. This missed our marks.", "The crystals' ionisation energies in HSE06, one-shot or self-consistent, against 9 from photoemission on oxides and GaN: 7% off on average (our mark is 10%), and 3 are too large in size; the changes between them are 71% off (mark 50%), and 24 of 27 go the right way. This missed our marks.", "A search with twice the effort, from another seed, found a lower form, by over 0.02 J/m², in 0 of 40 bare films that keep their phase. The largest gain was 0.00 J/m², or 0% of their mean surface energy.", "The records give the forms so found, but a film with no such start may have missed as much.", "In PBEsol, Quantum ESPRESSO's energies for each area differ from VASP's by 1.1% on average, in 82 of our bare films.", "On average over the 83 of our bare TiO2 films that had both, one-shot HSE06 differs from self-consistent HSE06 by 1.2% in the energy for each area, -0.04 eV (-0.4%) in the ionisation energy and +0.40 eV (+10.1%) in the gap.", "All these functionals put the anatase, brookite and α-PbO₂-type crystals under rutile, but calorimetry has the first two 27 and 7 meV per cation over it (Ranade et al., 2002), so comparisons of TiO2's phases are biased against rutile."], "thickness_at_the_crystal's_density_nm": 1.54, "r²SCAN+rVV10_phase": "Of the 72 bonds that its middle has as cut, it has broken 0, and it has made 0 new. As vectors they lie 0.10 Å from the crystal's. The coordination there is 5.6. So it keeps its phase.", "energies": {"about": "The film's energy over that of its crystal, for the area of its two faces, so it's their mean.", "surface_energy_J_per_m2": {"r²SCAN+rVV10": 1.297, "r²SCAN": 1.001, "PBEsol": 0.889, "LDA": 1.229, "one-shot HSE06": 0.765, "spread_as_percent_of_the_main_value": 41}, "the_compound's_usual_phase": "rutile (P4₂/mnm)", "the_film's_energy_over_that_phase's_crystal_meV_per_cation": {"r²SCAN+rVV10": 320.7, "r²SCAN": 230.9, "PBEsol": 188.7, "LDA": 287.2, "one-shot HSE06": 155.8}, "its_own_crystal's_part_of_that_meV_per_cation": {"r²SCAN+rVV10": -15.8, "r²SCAN": -28.7, "PBEsol": -41.9, "LDA": -31.7, "one-shot HSE06": -42.7}}, "r²SCAN+rVV10_stress": {"principal_strains_percent": [1.27, 0.68], "energy_gained_by_freeing_the_lattice_meV_per_cation": 4.3}, "levels_eV": {"the_top's_vacuum_over_the_bottom's": {"r²SCAN+rVV10": 0.0, "r²SCAN": 0.0, "PBEsol": 0.0, "LDA": 0.0}, "about_the_edges": "Against the vacuum beside each face. The film's own edges are its last filled and first empty levels, wherever in the film they lie. The crystal's edges are those of the bulk, placed by the mean potential at the middle layers' cations, so they leave out surface states and confinement.", "the_film's_own_edges": {"r²SCAN+rVV10": {"top": {"ionisation_energy": 8.51, "electron_affinity": 5.99}, "bottom": {"ionisation_energy": 8.51, "electron_affinity": 5.99}, "gap": 2.52}, "one-shot HSE06": {"top": {"ionisation_energy": 9.23, "electron_affinity": 5.14}, "bottom": {"ionisation_energy": 9.23, "electron_affinity": 5.14}, "gap": 4.09}}, "the_crystal's_edges": {"r²SCAN+rVV10": {"top": {"ionisation_energy": 8.8, "electron_affinity": 6.09}, "bottom": {"ionisation_energy": 8.8, "electron_affinity": 6.08}, "gap": 2.72}, "one-shot HSE06": {"top": {"ionisation_energy": 9.5, "electron_affinity": 5.26}, "bottom": {"ionisation_energy": 9.5, "electron_affinity": 5.26}, "gap": 4.24}}}, "r²SCAN+rVV10_structure": {"about": "Coordinations are Hoppe's effective ones, with their weighted bond lengths. An anion's charge is Bader's, with its hydrogens'. A face's anions are those down to 1.2 Å under its outer layer of cations. As cut, each layer has cations at more than one height, and the spacings are between the layers' mean heights, not between single planes.", "space_group_within_0.05_A": "Pca2_1", "its_cut_leaves_two_like_faces": true, "the_crystal": {"coordination": 5.8, "bond_A": 1.943, "bader_charge_e": 2.35, "anions": ["16 O on 3 cations at 1.96 Å, -1.18 e"]}, "layers_of_cations_from_the_top": {"coordination": [4.1, 5.2, 5.6, 5.6, 5.2, 4.1], "bond_A": [1.841, 1.914, 1.942, 1.942, 1.914, 1.841], "bader_charge_e": [2.27, 2.32, 2.34, 2.34, 2.32, 2.27]}, "spacings_between_them_A": [2.544, 2.493, 2.545], "their_changes_from_the_crystal's_percent": [11.6, -0.7, -2.7, -0.7, 11.6], "each_face's_anions_and_any_foreign_ones_inside": {"top": ["8 O on 2 cations at 1.82 Å, -1.11 e"], "bottom": ["8 O on 2 cations at 1.82 Å, -1.11 e"]}, "cell_A": [[5.478, 0.0, 0.0], [0.0, 9.283, 0.0], [0.0, 0.0, 30.7]], "fractional_positions": {"O": "0.2567 0.2221 0.7718; 0.7567 0.2779 0.7718; 0.0028 0.0014 0.7243; 0.5024 0.4983 0.7242; 0.9037 0.7167 0.7141; 0.4039 0.7832 0.7141; 0.6529 0.2006 0.6950; 0.1529 0.2990 0.6950; 0.8231 0.5085 0.6543; 0.3227 0.9915 0.6543; 0.0918 0.7701 0.6321; 0.5917 0.7297 0.6320; 0.3518 0.2752 0.6167; 0.8516 0.2252 0.6166; 0.6314 0.0063 0.5956; 0.1314 0.4937 0.5956; 0.1278 0.9894 0.5717; 0.6280 0.5106 0.5716; 0.8624 0.7317 0.5482; 0.3626 0.7687 0.5481; 0.5845 0.2307 0.5349; 0.0847 0.2692 0.5348; 0.3261 0.4917 0.5107; 0.8261 0.0086 0.5107; 0.3261 0.9917 0.4893; 0.8261 0.5086 0.4893; 0.0847 0.7692 0.4652; 0.5845 0.7307 0.4651; 0.3626 0.2687 0.4519; 0.8624 0.2317 0.4518; 0.6280 0.0106 0.4283; 0.1278 0.4894 0.4283; 0.1313 0.9937 0.4044; 0.6314 0.5064 0.4044; 0.8516 0.7253 0.3834; 0.3518 0.7752 0.3833; 0.5917 0.2298 0.3680; 0.0918 0.2702 0.3679; 0.3227 0.4916 0.3457; 0.8231 0.0086 0.3457; 0.1530 0.7991 0.3050; 0.6529 0.7008 0.3050; 0.9037 0.2169 0.2859; 0.4039 0.2834 0.2859; 0.5024 0.9985 0.2758; 0.0028 0.5016 0.2757; 0.7568 0.7782 0.2282; 0.2569 0.7222 0.2282", "Ti": "0.9909 0.1903 0.7391; 0.4908 0.3095 0.7391; 0.1265 0.8513 0.6942; 0.6265 0.6485 0.6942; 0.0394 0.3623 0.6424; 0.5392 0.1378 0.6424; 0.3888 0.8633 0.6046; 0.8888 0.6368 0.6046; 0.8883 0.1206 0.5620; 0.3881 0.3796 0.5620; 0.5698 0.6337 0.5192; 0.0696 0.8667 0.5192; 0.0696 0.3667 0.4808; 0.5698 0.1337 0.4808; 0.3881 0.8796 0.4380; 0.8883 0.6206 0.4380; 0.8888 0.1369 0.3954; 0.3888 0.3633 0.3954; 0.5392 0.6378 0.3576; 0.0394 0.8624 0.3576; 0.6265 0.1487 0.3058; 0.1266 0.3515 0.3058; 0.4909 0.8096 0.2609; 0.9910 0.6905 0.2609"}}, "notes_on_the_results": {"doubts": ["It lies on another cut of the crystal than the one that breaks the fewest bonds, on which it ended higher or left its phase. Like films may lie on either cut, and a difference between them can be mainly due to that."]}, "run_times": ["a crystal's r²SCAN+rVV10 relaxation in VASP, with steps from PET-MAD (24 atoms): 976 s on 16 vCPUs (Intel Xeon).", "a search of the faces with the learned potential PET-MAD, 3 runs (72 atoms): 166 to 376 s each on 16 vCPUs (AMD EPYC, Intel Xeon).", "a film's r²SCAN+rVV10 relaxation in VASP, with steps from PET-MAD, 6 runs (72 atoms): 1,091 to 2,329 s each on 16 vCPUs (AMD EPYC).", "relaxations with the learned potential PET-MAD, 3 runs (72 atoms): 18 to 34 s each on 8 vCPUs (AMD EPYC, Intel Xeon).", "a film's single points in VASP, in r²SCAN+rVV10, r²SCAN, PBEsol and the LDA, with Bader's charges by critic2 (72 atoms): 2,109 s on 16 vCPUs (AMD EPYC).", "a film's one-shot HSE06 single point in VASP, after one in r²SCAN+rVV10 (72 atoms): 1,646 s on 32 vCPUs (AMD EPYC).", "a crystal's single points in VASP, in r²SCAN+rVV10, r²SCAN, PBEsol and the LDA, with Bader's charges by critic2, 2 runs (6 to 24 atoms): 170 to 580 s each on 8 vCPUs (AMD EPYC).", "a crystal's one-shot HSE06 single point in VASP, after one in r²SCAN+rVV10, 2 runs (24 atoms): 318 to 511 s each on 16 vCPUs (AMD EPYC).", "a crystal's single points in VASP, in r²SCAN+rVV10, r²SCAN, PBEsol and the LDA, with Bader's charges by critic2 (24 atoms): 640 s on 16 vCPUs (AMD EPYC).", "a crystal's r²SCAN+rVV10 relaxation in VASP, with steps from PET-MAD (6 atoms): 218 s on 8 vCPUs (AMD EPYC).", "a crystal's one-shot HSE06 single point in VASP, after one in r²SCAN+rVV10 (6 atoms): 351 s on 8 vCPUs (AMD EPYC)."]}